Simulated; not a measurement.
{"material": "amorphous Sc₂Si₂O₇ on GaAs", "family": "amorphous insulators on silicon, germanium and other cubic channels", "design": {"channel": "GaAs", "host": "Si", "guest": "Sc", "share": 0.5, "nitrogen": 0}, "what": "one cell of amorphous Sc₂Si₂O₇", "formula": "Sc20O70Si20", "method": "Quenched from the melt with the learned potential PET-MAD, which also gave the vibrations, and relaxed with its cell in r²SCAN (our DFT code). The gap with vibrations is from one snapshot, so its difference from the gap at rest is noisy. A gap is at Γ. It passes over one filled level for every 20 anions, and up to as many empty ones that are spread over fewer than ten atoms. The optical permittivity is from r²SCAN in VASP.", "check_against_measurements": {"summary": "This method failed its check, against internal photoemission from one group on 12 channels and photoemission from seven groups on silicon. Between channels, a change in the insulator's conduction edge over the channel's valence edge was 0.68 eV off (root mean square), where 0.5 was allowed and predicting no change gives 0.70. A change of insulator was 0.69 eV off for electrons, against 0.64, and 0.87 for holes, against 0.92. Without silica, both were about twice as far off as predicting no change. Against internal photoemission, the conduction edges of insulators other than silica lay 0.5 eV too low on silicon, on average, and 0.5 eV too high on germanium. Barriers for holes were 0.7 eV too high on average, and Al₂O₃'s and HfO₂'s on silicon 0.9 to 2.3 eV too high. Nine of the alloy channels weren't compared, SiGe among them. The channel's gap, which the barrier for electrons subtracts, is unchecked, as are the density, the permittivity and the bonds.", "properties": {}}, "caveats": ["By our own rule, a cell is partly crystallised if its cations' strongest Bragg peak is over half a perfect crystal's. Glassy ones have 0.15 to 0.4 of it, and some lie between.", "The hybrid's gaps of these glasses can miss those of real films by about 2 eV either way. Silica's is 9.9 eV against a measured 8.9 (Afanas'ev and Stesmans, 2000)."], "quench_ps": 14.1, "partly_crystallised": false, "density_g_cm3": 2.727, "optical_permittivity_zz": 2.796, "gap_ev": {"r2scan": 4.991, "hse06": 6.347, "dielectric_dependent_pbe0": 8.149, "dielectric_dependent_pbe0_with_vibrations": 7.742}, "cations": {"Sc": {"anions_around": 5.75, "median_bond_angstrom": 2.107}, "Si": {"anions_around": 4.1, "median_bond_angstrom": 1.629}}, "largest_force_left_ev_angstrom": 0.034, "structure_from_learned_potential": {"lattice_angstrom": [[11.689, 0.0, 0.0], [0.0, 11.689, 0.0], [0.0, 0.0, 11.689]], "sites_fractional": [["Sc", 0.4475, 0.9704, 0.7127], ["O", 0.7455, 0.8578, 0.4746], ["O", 0.5756, 0.6646, 0.478], ["Si", 0.9805, 0.3306, 0.2807], ["O", 0.9354, 0.363, 0.4086], ["Si", 0.6689, 0.9476, 0.5432], ["O", 0.6507, 0.2563, 0.4994], ["O", 0.9223, 0.0563, 0.7654], ["Si", 0.9149, 0.9053, 0.0271], ["O", 0.2182, 0.4919, 0.85], ["O", 0.1968, 0.5996, 0.1199], ["O", 0.6198, 0.5856, 0.1228], ["O", 0.4663, 0.1407, 0.7631], ["Si", 0.0214, 0.7742, 0.8222], ["O", 0.9198, 0.2646, 0.9875], ["Sc", 0.4853, 0.4675, 0.1708], ["O", 0.1067, 0.1834, 0.9149], ["Si", 0.4081, 0.1117, 0.8899], ["O", 0.9684, 0.7468, 0.6956], ["O", 0.4223, 0.669, 0.1474], ["Si", 0.0376, 0.3187, 0.9421], ["O", 0.429, 0.4485, 0.8148], ["O", 0.5551, 0.8911, 0.5996], ["Si", 0.9189, 0.6216, 0.6528], ["O", 0.5514, 0.6502, 0.7088], ["Sc", 0.5183, 0.7391, 0.8455], ["O", 0.5757, 0.7904, 0.0188], ["Sc", 0.0785, 0.0494, 0.8077], ["O", 0.7914, 0.4183, 0.5593], ["Si", 0.3849, 0.5132, 0.4601], ["O", 0.4672, 0.4574, 0.5541], ["O", 0.2707, 0.7381, 0.2757], ["Si", 0.3478, 0.5194, 0.9006], ["Sc", 0.637, 0.5491, 0.6094], ["Si", 0.608, 0.2598, 0.1797], ["O", 0.7925, 0.219, 0.6798], ["Sc", 0.3152, 0.2965, 0.0699], ["Sc", 0.0626, 0.501, 0.1206], ["O", 0.4077, 0.8456, 0.4407], ["O", 0.0016, 0.2031, 0.2378], ["O", 0.2807, 0.0247, 0.3754], ["O", 0.9094, 0.4088, 0.1924], ["Sc", 0.2723, 0.1605, 0.5536], ["O", 0.9568, 0.5724, 0.5223], ["O", 0.6492, 0.3895, 0.2146], ["Si", 0.076, 0.518, 0.8406], ["Sc", 0.4361, 0.7115, 0.3401], ["O", 0.3733, 0.6565, 0.9051], ["O", 0.7275, 0.0947, 0.8653], ["O", 0.3837, 0.8052, 0.74], ["Sc", 0.0917, 0.1505, 0.1002], ["Sc", 0.4617, 0.3423, 0.6953], ["O", 0.3222, 0.9927, 0.5882], ["Sc", 0.2116, 0.271, 0.7829], ["O", 0.1065, 0.4032, 0.2802], ["O", 0.4455, 0.5294, 0.3335], ["Sc", 0.2738, 0.8251, 0.8809], ["O", 0.2659, 0.8095, 0.0491], ["O", 0.2554, 0.1489, 0.1487], ["O", 0.4351, 0.1793, 0.4697], ["O", 0.1194, 0.8745, 0.8154], ["Si", 0.5678, 0.167, 0.4335], ["Si", 0.2798, 0.7068, 0.1377], ["O", 0.9854, 0.5328, 0.7348], ["O", 0.7009, 0.1839, 0.1155], ["O", 0.7334, 0.0093, 0.6484], ["O", 0.3266, 0.3477, 0.2476], ["O", 0.7827, 0.6253, 0.6505], ["Si", 0.9342, 0.7224, 0.207], ["Sc", 0.709, 0.7261, 0.3848], ["O", 0.2166, 0.2388, 0.4009], ["O", 0.1614, 0.1375, 0.6896], ["O", 0.4898, 0.2942, 0.1128], ["O", 0.2571, 0.4591, 0.4358], ["O", 0.9864, 0.0263, 0.02], ["Si", 0.8725, 0.4755, 0.4618], ["O", 0.9309, 0.6111, 0.123], ["Sc", 0.7791, 0.5257, 0.1989], ["Sc", 0.6228, 0.9683, 0.964], ["O", 0.1307, 0.3307, 0.0559], ["Sc", 0.343, 0.1574, 0.2984], ["O", 0.5663, 0.9015, 0.8266], ["Sc", 0.8198, 0.1336, 0.0093], ["O", 0.6233, 0.0431, 0.4517], ["O", 0.0111, 0.4711, 0.9585], ["O", 0.4956, 0.077, 0.9896], ["O", 0.0912, 0.6626, 0.8685], ["Si", 0.7929, 0.0924, 0.7407], ["O", 0.1836, 0.8436, 0.4801], ["O", 0.7868, 0.5424, 0.3748], ["Si", 0.2259, 0.3631, 0.342], ["O", 0.0676, 0.3596, 0.8089], ["O", 0.9284, 0.8236, 0.9138], ["O", 0.6314, 0.3796, 0.6878], ["O", 0.3411, 0.6433, 0.4921], ["Si", 0.7197, 0.3091, 0.6085], ["O", 0.7999, 0.7165, 0.2417], ["O", 0.3675, 0.4632, 0.0288], ["Sc", 0.1613, 0.702, 0.4041], ["O", 0.5807, 0.766, 0.2571], ["O", 0.7846, 0.9523, 0.0383], ["Sc", 0.4614, 0.7436, 0.5902], ["O", 0.0246, 0.7032, 0.3095], ["O", 0.5548, 0.19, 0.2941], ["O", 0.3321, 0.2272, 0.9119], ["Si", 0.5601, 0.7119, 0.1295], ["O", 0.3058, 0.299, 0.6453], ["O", 0.9626, 0.8391, 0.1386], ["Si", 0.2963, 0.924, 0.4683], ["O", 0.3273, 0.9973, 0.8609]]}, "structure_after_r2scan": {"lattice_angstrom": [[11.54, 0.021, -0.326], [0.021, 11.747, 0.077], [-0.326, 0.077, 11.601]], "sites_fractional": [["Sc", 0.4483, 0.9705, 0.7086], ["O", 0.7472, 0.8615, 0.4823], ["O", 0.5711, 0.6646, 0.481], ["Si", 0.9798, 0.3284, 0.2815], ["O", 0.9431, 0.3569, 0.4125], ["Si", 0.6707, 0.9478, 0.5501], ["O", 0.6581, 0.2612, 0.504], ["O", 0.9324, 0.0499, 0.7751], ["Si", 0.9194, 0.9028, 0.0325], ["O", 0.2089, 0.4931, 0.8421], ["O", 0.1919, 0.6011, 0.1081], ["O", 0.6148, 0.5836, 0.124], ["O", 0.4618, 0.1411, 0.7557], ["Si", 0.0157, 0.778, 0.8209], ["O", 0.9218, 0.2589, 0.9895], ["Sc", 0.4805, 0.4655, 0.1735], ["O", 0.1081, 0.1903, 0.9104], ["Si", 0.4027, 0.1149, 0.8812], ["O", 0.9606, 0.7523, 0.69], ["O", 0.4193, 0.6701, 0.1461], ["Si", 0.0337, 0.321, 0.9408], ["O", 0.4264, 0.4568, 0.8137], ["O", 0.5564, 0.8905, 0.6023], ["Si", 0.9156, 0.6291, 0.6396], ["O", 0.5636, 0.6516, 0.7152], ["Sc", 0.5207, 0.7378, 0.8493], ["O", 0.5736, 0.7909, 0.0236], ["Sc", 0.0965, 0.0533, 0.8046], ["O", 0.8094, 0.4129, 0.5735], ["Si", 0.3866, 0.5132, 0.4599], ["O", 0.4733, 0.4603, 0.5591], ["O", 0.2703, 0.7375, 0.2705], ["Si", 0.3419, 0.5228, 0.8969], ["Sc", 0.6342, 0.5476, 0.6111], ["Si", 0.6069, 0.258, 0.1825], ["O", 0.7994, 0.216, 0.6928], ["Sc", 0.3116, 0.2974, 0.0624], ["Sc", 0.0518, 0.5091, 0.1254], ["O", 0.405, 0.8419, 0.4421], ["O", 0.999, 0.2025, 0.2369], ["O", 0.2874, 0.0174, 0.3535], ["O", 0.9035, 0.4085, 0.193], ["Sc", 0.2762, 0.1683, 0.5548], ["O", 0.9697, 0.566, 0.5241], ["O", 0.6474, 0.3865, 0.2196], ["Si", 0.0617, 0.5209, 0.8407], ["Sc", 0.4414, 0.7127, 0.3393], ["O", 0.3686, 0.659, 0.9003], ["O", 0.7344, 0.0921, 0.8738], ["O", 0.3849, 0.8067, 0.7366], ["Sc", 0.0907, 0.1543, 0.1013], ["Sc", 0.4646, 0.3441, 0.7042], ["O", 0.319, 0.9966, 0.5769], ["Sc", 0.2024, 0.2875, 0.7743], ["O", 0.1059, 0.401, 0.277], ["O", 0.4449, 0.5307, 0.3351], ["Sc", 0.2748, 0.8252, 0.8761], ["O", 0.262, 0.8123, 0.0435], ["O", 0.2596, 0.151, 0.1417], ["O", 0.4387, 0.1844, 0.4733], ["O", 0.1171, 0.8739, 0.8115], ["Si", 0.5715, 0.1715, 0.4395], ["Si", 0.2752, 0.7073, 0.1324], ["O", 0.9545, 0.5414, 0.7419], ["O", 0.6992, 0.1807, 0.123], ["O", 0.7348, 0.007, 0.6605], ["O", 0.3286, 0.349, 0.2442], ["O", 0.7812, 0.6419, 0.5956], ["Si", 0.9317, 0.7121, 0.2073], ["Sc", 0.7239, 0.7162, 0.4123], ["O", 0.2202, 0.2344, 0.3939], ["O", 0.1612, 0.1494, 0.6832], ["O", 0.487, 0.2926, 0.11], ["O", 0.2616, 0.4517, 0.4353], ["O", 0.9896, 0.024, 0.0328], ["Si", 0.8803, 0.4665, 0.4679], ["O", 0.906, 0.6109, 0.1141], ["Sc", 0.7721, 0.5218, 0.2043], ["Sc", 0.6229, 0.9677, 0.9698], ["O", 0.1299, 0.3337, 0.0571], ["Sc", 0.3498, 0.1556, 0.2947], ["O", 0.5667, 0.9002, 0.8301], ["Sc", 0.8229, 0.1311, 0.0247], ["O", 0.6242, 0.0467, 0.4593], ["O", 0.0042, 0.4721, 0.9595], ["O", 0.4934, 0.0765, 0.9838], ["O", 0.0838, 0.6631, 0.8671], ["Si", 0.8007, 0.0888, 0.7524], ["O", 0.1792, 0.846, 0.4658], ["O", 0.7855, 0.528, 0.3801], ["Si", 0.2299, 0.3597, 0.3373], ["O", 0.0516, 0.3667, 0.8056], ["O", 0.9283, 0.8272, 0.9146], ["O", 0.6399, 0.3803, 0.6939], ["O", 0.3377, 0.6404, 0.4911], ["Si", 0.7289, 0.31, 0.6184], ["O", 0.81, 0.7156, 0.2667], ["O", 0.364, 0.4653, 0.0258], ["Sc", 0.1706, 0.6982, 0.4003], ["O", 0.5861, 0.7599, 0.2626], ["O", 0.7882, 0.9482, 0.0469], ["Sc", 0.4615, 0.7444, 0.591], ["O", 0.0377, 0.6636, 0.2921], ["O", 0.5546, 0.1909, 0.2978], ["O", 0.3328, 0.2341, 0.9002], ["Si", 0.5586, 0.7103, 0.134], ["O", 0.3063, 0.3091, 0.6444], ["O", 0.9681, 0.8287, 0.1434], ["Si", 0.2937, 0.925, 0.4568], ["O", 0.3164, 0.0037, 0.8501]]}, "run_times": ["r²SCAN and HSE06 on the channel's crystal in our DFT code (8 atoms): 46 s on 16 vCPUs (Intel Xeon).", "melt, quench and vibrations of the glass with PET-MAD, 6 runs (110 atoms): 1,724 to 2,504 s each on 4 vCPUs (AMD EPYC).", "r²SCAN relaxation of the glass in our DFT code, 6 runs (110 atoms): 144 to 370 s each on 16 vCPUs (AMD EPYC, Intel Xeon).", "levels of the glass in our DFT code, once with HSE06 and twice with dielectric-dependent PBE0, 6 runs (110 atoms): 204 to 1,012 s each on 16 vCPUs (AMD EPYC).", "melt and quench of the insulator on the channel with PET-MAD, 10 runs (243 atoms): 618 to 1,673 s each on 16 vCPUs (AMD EPYC, Intel Xeon).", "r²SCAN relaxation of the stack in our DFT code, 10 runs (243 atoms): 191 to 976 s each on 16 vCPUs (AMD EPYC, Intel Xeon)."]}